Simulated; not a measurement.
{"material": "amorphous In₆₆Mg₂₉Ge₅ oxide", "family": "amorphous oxide semiconductors", "design": {"base": "In", "second": "Ge", "second_percent": 5, "third": "Mg", "third_percent": 29, "fourth": null, "fourth_percent": 0}, "nominal_atomic_percent": {"Ge": 2.1, "In": 27.73, "Mg": 12.18, "O": 57.98}, "method": "One cell of this glass, which learned potentials quenched from the melt and DFT then relaxed. One cell's values scatter about the glass's. Springs kept the hot anions from pairing. So fast a quench leaves more disorder than a real glass has, and the composition may really crystallise or unmix. VASP then calculated the cells in r²SCAN+rVV10 at one k-point, without spin. A cell counts as relaxed if no force is over 0.15 eV/Å. A learned potential proposes how the ions follow a strain or a field, and directions in which it slides are pinned. That can leave one cell's modulus a fifth too high. The moduli are Voigt's averages, an upper bound. Neighbours are counted within 1.32 times the cation's usual distance to its three nearest anions, and their means are over the cations. The mean bond length averages each kind of bond's median. The formation energy is from the elements' crystals and molecules, whose runs had their own cutoff and k-meshes, with no correction. The electrons' responses are plain r²SCAN's. The spectrum is of independent electrons on a finer mesh, with the empty bands raised by HSE06's shift. Tauc's line is fitted where α is 30,000 to 200,000 per cm, and no gap is given where it ends well below the cells' lowest transitions. The index is at 633 nm, from ε∞ in a finite field, with that spectrum's dispersion.", "check_against_measurements": {"summary": "Against measurements on dense films and bulk glasses of oxides and oxynitrides, this method's mean error, and its root-mean-square error in a change, were: density 1% low and 5% (45 cases); Young's modulus 18% low and 21% (29 cases); index 1% high and 3% (34 cases); dielectric constant κ 3% low and 37% (76 cases); Tauc gap 13% low and 23% (31 cases, and 1 with no value). Over amorphous materials of all sorts, they were 1% high and 2% for 50 bond lengths, and 1% high and 13% for 53 coordination numbers. No formation energy or thermal conductivity was compared.", "properties": {"density": {"bar": "met", "least_change_taken_as_resolved": "12%"}, "Young's modulus": {"bar": "missed, with an error in a change of 21% (23% among films), against a bar of 11% and 64% for predicting no change", "least_change_taken_as_resolved": "26%"}, "refractive index": {"bar": "missed, with an error in a change of 4.1% among films, against a bar of 3.5% and 19% for predicting no change", "least_change_taken_as_resolved": "7%"}, "dielectric constant κ": {"bar": "missed, with an error in a change of 37% (45% among films), against a bar of 15% and 90% for predicting no change", "least_change_taken_as_resolved": "57%"}, "mean bond length": {"bar": "missed, with an error in a change of 2.7% among films, against a bar of 2% and 22% for predicting no change", "least_change_taken_as_resolved": "4%"}, "mean coordination number": {"bar": "missed, with an error in a change of 13% (15% among films), against a bar of 10% and 69% for predicting no change", "least_change_taken_as_resolved": "17%"}}}, "atoms_in_the_cell": {"Ge": 2, "In": 28, "Mg": 12, "O": 58}, "density_g_per_cm3": 5.974, "youngs_modulus_gpa": 117.513, "mean_coordination": 5.429, "mean_bond_length_angstrom": 2.12, "formation_energy_ev_per_atom": -2.042, "static_dielectric_constant": 14.183, "refractive_index": 2.033, "bulk_modulus_gpa": 104.57, "shear_modulus_gpa": 44.76, "electronic_dielectric_constant": 3.904, "hse06_gap_between_levels_at_gamma_ev": 2.125, "failures": [], "structure_from_the_learned_potential": {"cubic_cell_side_angstrom": 10.855, "positions_angstrom": {"Ge": [[4.462, 10.206, 4.198], [9.653, 7.675, 5.522]], "In": [[4.133, 3.9, 1.764], [0.813, 4.205, 3.062], [4.785, 8.578, 7.008], [10.409, 1.147, 1.42], [9.797, 2.404, 5.664], [2.652, 1.104, 10.096], [5.727, 6.582, 1.498], [3.321, 5.7, 7.594], [4.582, 3.49, 9.402], [10.411, 1.407, 8.986], [10.785, 9.262, 10.387], [7.496, 1.695, 7.691], [7.629, 10.544, 4.626], [2.166, 7.764, 5.352], [5.606, 9.809, 9.87], [8.263, 9.344, 7.841], [9.133, 5.914, 0.476], [10.46, 8.674, 2.715], [2.672, 9.357, 1.692], [0.601, 10.255, 6.819], [2.967, 6.573, 10.549], [2.206, 1.389, 4.027], [6.135, 6.518, 9.25], [7.782, 3.222, 2.61], [7.544, 9.182, 1.488], [0.986, 4.225, 10.664], [9.151, 4.365, 8.431], [3.778, 4.602, 4.815]], "Mg": [[7.886, 6.31, 3.603], [7.814, 1.085, 10.556], [6.52, 4.623, 6.349], [2.747, 6.574, 2.64], [0.703, 5.209, 5.957], [4.642, 1.087, 7.249], [5.501, 7.252, 4.463], [1.787, 2.601, 7.119], [2.706, 9.217, 8.866], [0.201, 7.022, 8.368], [5.137, 1.03, 1.73], [5.88, 1.93, 4.593]], "O": [[3.9, 0.703, 5.252], [8.646, 2.48, 9.343], [10.5, 4.101, 4.762], [2.44, 4.194, 6.355], [0.219, 8.788, 5.211], [8.553, 1.99, 1.265], [8.14, 3.553, 6.792], [2.473, 9.226, 6.829], [1.541, 6.615, 7.071], [7.922, 5.579, 9.655], [9.598, 0.105, 10.529], [5.771, 1.995, 8.746], [4.034, 7.421, 8.866], [1.176, 10.776, 8.909], [1.853, 5.876, 4.269], [10.841, 3.131, 7.683], [1.446, 7.911, 9.828], [9.525, 0.582, 7.07], [6.861, 6.041, 5.139], [3.462, 0.228, 2.692], [6.573, 8.149, 8.026], [5.227, 3.401, 5.611], [2.688, 4.756, 9.442], [10.433, 4.546, 1.398], [5.336, 4.995, 8.013], [5.718, 2.753, 2.637], [10.185, 8.811, 8.312], [7.657, 5.253, 1.973], [1.024, 1.265, 5.79], [4.536, 5.702, 3.118], [9.594, 7.087, 3.873], [1.338, 7.804, 2.228], [6.434, 10.803, 0.681], [3.834, 7.594, 1.249], [3.168, 2.069, 8.331], [6.713, 7.795, 2.861], [4.111, 6.812, 5.878], [7.359, 10.73, 8.979], [2.31, 5.047, 1.318], [9.855, 6.418, 6.696], [6.516, 0.724, 6.153], [0.848, 2.148, 10.645], [6.417, 8.02, 10.845], [8.857, 10.035, 2.934], [4.431, 10.214, 8.234], [0.679, 10.195, 1.398], [8.131, 1.956, 4.319], [5.59, 9.155, 5.182], [2.841, 3.305, 3.408], [5.005, 5.188, 0.083], [4.055, 2.294, 0.366], [0.502, 2.017, 2.994], [5.913, 0.118, 3.419], [3.442, 10.111, 10.685], [8.424, 8.924, 5.797], [3.416, 8.76, 3.822], [10.558, 5.505, 9.597], [9.373, 8.036, 0.835]]}}, "structure_relaxed_by_dft": {"cubic_cell_side_angstrom": 10.838, "positions_angstrom": {"Ge": [[4.452, 10.188, 4.186], [9.631, 7.643, 5.518]], "In": [[4.127, 3.901, 1.765], [0.807, 4.206, 3.059], [4.775, 8.567, 6.999], [10.37, 1.137, 1.438], [9.788, 2.391, 5.641], [2.648, 1.102, 10.088], [5.731, 6.583, 1.492], [3.315, 5.685, 7.594], [4.584, 3.485, 9.398], [10.394, 1.411, 8.981], [10.76, 9.252, 10.375], [7.487, 1.689, 7.679], [7.631, 10.53, 4.614], [2.164, 7.743, 5.352], [5.594, 9.805, 9.858], [8.245, 9.328, 7.822], [9.123, 5.907, 0.463], [10.454, 8.647, 2.709], [2.665, 9.347, 1.68], [0.597, 10.237, 6.806], [2.944, 6.571, 10.547], [2.207, 1.391, 4.014], [6.123, 6.509, 9.24], [7.769, 3.235, 2.609], [7.539, 9.192, 1.489], [0.983, 4.211, 10.65], [9.143, 4.375, 8.393], [3.785, 4.592, 4.813]], "Mg": [[7.876, 6.301, 3.581], [7.786, 1.107, 10.531], [6.513, 4.604, 6.343], [2.742, 6.574, 2.643], [0.699, 5.191, 5.956], [4.639, 1.093, 7.237], [5.502, 7.228, 4.46], [1.793, 2.584, 7.103], [2.7, 9.206, 8.852], [0.203, 7.015, 8.365], [5.136, 1.038, 1.735], [5.891, 1.93, 4.583]], "O": [[3.884, 0.698, 5.248], [8.638, 2.493, 9.321], [10.468, 4.105, 4.755], [2.438, 4.182, 6.342], [0.213, 8.768, 5.204], [8.525, 2.002, 1.259], [8.133, 3.538, 6.767], [2.469, 9.213, 6.818], [1.537, 6.602, 7.067], [7.907, 5.563, 9.634], [9.566, 0.104, 10.516], [5.775, 1.982, 8.762], [4.026, 7.412, 8.859], [1.173, 10.763, 8.891], [1.834, 5.876, 4.262], [10.835, 3.134, 7.67], [1.437, 7.903, 9.811], [9.504, 0.58, 7.05], [6.855, 6.0, 5.109], [3.464, 0.233, 2.682], [6.567, 8.12, 7.999], [5.215, 3.372, 5.624], [2.686, 4.747, 9.435], [10.411, 4.539, 1.397], [5.33, 4.982, 8.002], [5.709, 2.759, 2.647], [10.171, 8.797, 8.291], [7.639, 5.258, 1.949], [1.016, 1.26, 5.776], [4.534, 5.701, 3.117], [9.59, 7.057, 3.862], [1.33, 7.771, 2.165], [6.421, 10.802, 0.681], [3.842, 7.588, 1.25], [3.169, 2.071, 8.325], [6.711, 7.8, 2.865], [4.11, 6.783, 5.871], [7.349, 10.71, 8.967], [2.308, 5.047, 1.318], [9.836, 6.388, 6.709], [6.505, 0.712, 6.142], [0.843, 2.137, 10.642], [6.421, 8.019, 10.826], [8.868, 10.032, 2.929], [4.422, 10.206, 8.219], [0.68, 10.188, 1.404], [8.117, 1.955, 4.309], [5.57, 9.127, 5.171], [2.836, 3.306, 3.407], [5.013, 5.172, 0.086], [4.044, 2.289, 0.377], [0.492, 2.019, 3.001], [5.915, 0.115, 3.41], [3.435, 10.088, 10.663], [8.403, 8.898, 5.778], [3.376, 8.747, 3.811], [10.547, 5.498, 9.581], [9.353, 8.027, 0.833]]}}, "run_times": ["melt and quench on the learned potential PET-MAD-S 1.6 (with VASP's single points, to correct its pressure), 6 runs (100 to 102 atoms): 2,107 to 5,310 s each on 16 vCPUs (AMD EPYC, Intel Xeon).", "r²SCAN+rVV10 relaxation in VASP, 6 runs (100 to 102 atoms): 624 to 5,277 s each on 16 vCPUs (AMD EPYC, Intel Xeon).", "r²SCAN response to a field in VASP, 4 runs (100 to 102 atoms): 1,256 to 3,147 s each on 16 vCPUs (AMD EPYC).", "r²SCAN+rVV10 force constants in VASP, 4 runs (100 to 102 atoms): 1,172 to 1,910 s each on 16 vCPUs (AMD EPYC, Intel Xeon).", "r²SCAN+rVV10 elastic constants in VASP, 6 runs (100 to 102 atoms): 1,970 to 4,486 s each on 16 vCPUs (AMD EPYC).", "HSE06 levels in VASP, 4 runs (100 to 102 atoms): 195 to 313 s each on 16 vCPUs (AMD EPYC, Intel Xeon).", "r²SCAN optical spectrum in VASP, 4 runs (100 to 102 atoms): 1,021 to 1,804 s each on 16 vCPUs (AMD EPYC, Intel Xeon)."]}